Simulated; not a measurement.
{"material": "amorphous SiO₂/largely crystalline HfO₂ with an oxide layer of Dy, at 3.6×10¹⁴ cations/cm²", "family": "thinner and thicker dipole layers between amorphous silica and largely crystalline hafnia", "design": {"dopant": "Dy", "codopant": null, "share": 50, "cations": 4}, "added_cations_1e14_per_cm2": {"Dy": 3.63}, "method": "Learned potentials made this structure. NEP89 quenched the two films, and PET-MAD relaxed them, and then, with every mass set to 25 u, melted the middle of the stack at 5000 K, held it at 3200 K for 4.5 ps, cooled it to 1400 K in 9 ps and then to 100 K, and relaxed it. r²SCAN in our DFT code at 500 eV (PAW, Γ point, dipole correction) then relaxed it for up to 12 steps, towards 0.12 eV/Å. Atoms tagged 0 stayed where the potentials put them, and those tagged 2 moved as one body. The undoped stacks' and crystalline oxides' values were calculated beforehand in our DFT code, with the same PAW files. A threshold shift is the vacuum step of a blank, which is the same stack with a layer of HfO₂, less this stack's. The learned potential is poor for open 4f shells, so it melted Y in place of Dy, and only the DFT relaxation tells the two apart. There Dy is trivalent, with its 4f electrons held in the core, so their levels are left out of the gap. The blank's layer has as many cations as this one. What HSE06 adds to the blank is taken from a blank with eight. No cell was tested for whether bonds still join the silica to the hafnia.", "check_against_measurements": "At this dose the method failed its check. With La, Al and Y, mean shifts from the blank were 0.165 V off, where predicting no shift gives 0.166, though the three came out in the measured order. From the stack with no layer, which wasn't the check's zero, they were 0.05 V off. The measured values were interpolated or scaled from other doses, and the other elements and quantities are unchecked at this one. Measured with Dy alone, in other stacks: about −0.25 V from a 1 nm cap, of which an unknown share reached the interface (Van Elshocht et al., Journal of Vacuum Science and Technology B 27, 209, 2009).", "limits": "There is no silicon channel, gate metal or fixed charge, and the layer was put at the interface by hand. The potentials have no explicit long-range electrostatics. PET-MAD's energies favour large dipoles more than r²SCAN's do, so it probably exaggerates differences between layers. The slab's free faces can set its gap. The melt's height is fixed by an assumed volume for each oxide, which the added thickness mostly repeats.", "note": "This is one small glass. Its step scatters from glass to glass by 0.6 to 1.2 V, depending on the layer, so only the mean of many is a prediction. A state's shares are as our DFT code divides it among the atoms, and another division would give other shares.", "caution": "Some of these results are doubtful; see the notes after them.", "zero_of_the_shifts": "The blank only adds HfO₂ to HfO₂, which should shift nothing, yet its vacuum step lies 0.21 ± 0.05 V from that of the stack with no layer, for an unknown cause. So the zero of these shifts is unsure by about that much, and those from the blank were mostly more negative than the measured ones. This layer's mean shift is negative from the blank and positive from the stack with no layer, so the calculation doesn't show which way it moves a threshold.", "threshold_shift_of_all_cells_V": {"mean": -0.096, "standard_error": 0.072, "cells": 127, "mean_from_the_stack_with_no_layer": 0.116}, "r2SCAN": {"vacuum_step_hafnia_less_silica_eV": -1.954, "slab_gap_eV": 3.826, "highest_filled_state_shares": {"O": 0.95, "Si": 0.03, "Hf": 0.0, "Dy": 0.02}, "lowest_empty_state_shares": {"O": 0.4, "Si": 0.0, "Hf": 0.6, "Dy": 0.0}, "threshold_shift_V": 0.072, "largest_force_left_eV_per_angstrom": 0.252, "dopants": {"Dy": {"effective_coordination_number": 5.02, "oxygen_bond_angstrom": 2.241, "share_of_its_oxygens_on_Si": 0.61, "share_of_its_oxygens_on_Hf": 0.56}}, "Si_O_Si_bridges": 40, "oxygens_on_one_Si": 16, "O_O_bonds": 0}, "structure_from_the_learned_potentials": {"cell_angstrom": [10.5, 10.5, 28.0], "elements": "O O Si O O O O Si O O O Si O O O Si O Si Si O O O O O O O Si O Si Si O O O Si O O Si O Si O Si O O O O Si O O Si O Si O O O O Si O O Si O O Si Si O O Si Si O Si Si O O O Hf O Hf O Hf Hf Hf Hf Hf O O O O O Hf O O O O O O O Hf O Hf O Hf O Hf O O Hf O Hf O Hf O O O Hf O O O O Hf O O O O O Hf O Hf Hf O O O Hf O Hf O O O O Hf O Hf O O O O O Dy O Dy Dy Dy O O O O", "tags": "0111011001111001111101001101100101010000011001100000110001111011000011011112221212222212111212112221222111221211112221221212112112111111222221211111111111", "positions_angstrom": [[8.967, 6.445, 8.351], [4.692, 9.763, 16.621], [0.781, 3.014, 11.675], [5.02, 6.919, 9.77], [9.405, 0.626, 8.237], [7.531, 7.106, 14.445], [9.387, 4.977, 10.524], [9.169, 3.607, 6.482], [5.308, 5.463, 5.523], [5.627, 4.439, 16.847], [0.477, 9.542, 12.533], [8.773, 0.509, 15.304], [2.916, 6.679, 12.59], [7.286, 8.563, 8.114], [1.901, 3.538, 7.764], [10.429, 0.573, 12.436], [7.269, 0.643, 9.78], [2.01, 4.28, 9.167], [8.837, 0.141, 9.68], [2.778, 9.498, 9.863], [4.008, 9.13, 7.604], [3.581, 4.751, 9.378], [6.119, 5.39, 7.956], [0.86, 5.498, 9.024], [5.808, 2.542, 11.122], [2.494, 4.629, 14.387], [3.455, 10.267, 8.599], [0.173, 7.08, 11.502], [3.496, 5.454, 13.407], [6.698, 5.622, 6.404], [3.082, 10.198, 5.442], [9.738, 2.86, 12.14], [2.336, 0.606, 7.775], [5.876, 9.39, 12.622], [7.866, 4.524, 6.057], [9.614, 0.614, 11.007], [9.377, 0.523, 6.61], [7.292, 7.122, 6.048], [1.704, 3.716, 6.161], [3.676, 7.601, 5.308], [1.979, 0.696, 6.18], [4.573, 6.053, 14.569], [7.468, 9.428, 12.775], [3.804, 6.419, 7.488], [4.608, 0.813, 9.122], [2.018, 3.512, 15.433], [6.648, 3.992, 13.498], [8.884, 2.026, 6.158], [8.414, 7.812, 9.025], [9.402, 3.874, 8.067], [4.685, 5.792, 8.679], [0.396, 0.261, 6.032], [1.496, 3.123, 10.204], [0.513, 3.139, 15.196], [2.661, 4.949, 5.598], [9.754, 5.168, 8.972], [0.123, 4.007, 5.8], [1.05, 4.58, 12.128], [5.767, 3.917, 12.072], [5.598, 7.815, 12.107], [7.609, 7.332, 10.412], [7.172, 8.71, 6.481], [10.253, 5.544, 11.812], [5.373, 10.426, 11.455], [8.358, 9.813, 6.112], [4.127, 9.036, 5.987], [3.829, 6.07, 5.905], [2.122, 2.226, 5.604], [6.143, 6.839, 10.935], [5.757, 1.02, 10.34], [5.762, 9.239, 5.815], [9.289, 9.028, 9.613], [0.47, 9.479, 18.878], [7.401, 3.11, 17.113], [8.122, 4.665, 15.938], [3.899, 9.406, 21.157], [0.397, 5.525, 22.637], [2.146, 1.57, 22.261], [5.439, 0.121, 18.444], [7.394, 4.162, 21.167], [5.814, 5.917, 18.533], [2.147, 6.822, 22.265], [9.137, 5.573, 20.686], [7.399, 7.97, 22.692], [9.135, 0.322, 20.674], [0.397, 7.968, 22.688], [3.848, 9.59, 19.104], [0.396, 4.159, 21.163], [3.93, 4.337, 19.011], [6.26, 6.979, 16.636], [7.329, 9.948, 18.838], [5.65, 8.292, 20.876], [6.29, 5.249, 11.272], [2.146, 5.572, 20.682], [9.44, 7.507, 17.404], [2.222, 5.63, 18.457], [7.394, 2.717, 22.69], [7.396, 9.408, 21.158], [9.143, 3.046, 20.874], [8.978, 6.011, 18.68], [9.146, 8.292, 20.873], [0.395, 9.407, 21.159], [7.391, 0.275, 22.632], [9.71, 10.481, 16.583], [7.993, 8.134, 16.08], [1.921, 10.444, 16.708], [9.142, 1.572, 22.26], [5.645, 3.046, 20.876], [2.025, 0.442, 18.639], [5.648, 5.574, 20.684], [3.73, 1.576, 18.587], [8.218, 2.019, 15.562], [0.71, 8.729, 16.5], [7.501, 4.52, 18.777], [3.898, 0.272, 22.63], [2.148, 3.043, 20.871], [0.397, 2.716, 22.683], [9.351, 0.472, 18.588], [5.644, 0.323, 20.672], [3.897, 7.967, 22.688], [1.769, 7.121, 17.147], [2.147, 8.293, 20.873], [8.335, 2.087, 18.41], [5.648, 6.821, 22.27], [7.326, 7.045, 19.071], [6.511, 5.507, 15.001], [5.644, 1.568, 22.26], [2.449, 8.759, 15.104], [4.024, 6.758, 18.259], [0.388, 0.275, 22.63], [3.493, 10.461, 15.254], [0.494, 1.623, 18.767], [4.13, 3.075, 17.392], [9.855, 8.334, 15.043], [0.329, 5.075, 18.905], [2.386, 4.21, 16.935], [7.393, 5.526, 22.648], [9.145, 6.823, 22.269], [3.893, 2.715, 22.69], [3.897, 4.159, 21.164], [2.144, 0.32, 20.678], [5.806, 1.84, 17.252], [3.896, 5.525, 22.639], [7.55, 9.952, 15.467], [3.162, 2.248, 15.612], [9.181, 3.556, 14.099], [4.243, 4.272, 12.533], [9.14, 8.044, 12.952], [3.964, 7.549, 16.223], [2.017, 8.315, 11.479], [9.313, 5.638, 13.119], [1.276, 1.568, 12.347], [9.557, 0.718, 13.867], [4.799, 9.769, 13.836]]}, "structure_after_r2SCAN": {"cell_angstrom": [10.5, 10.5, 28.0], "elements": "O O Si O O O O Si O O O Si O O O Si O Si Si O O O O O O O Si O Si Si O O O Si O O Si O Si O Si O O O O Si O O Si O Si O O O O Si O O Si O O Si Si O O Si Si O Si Si O O O Hf O Hf O Hf Hf Hf Hf Hf O O O O O Hf O O O O O O O Hf O Hf O Hf O Hf O O Hf O Hf O Hf O O O Hf O O O O Hf O O O O O Hf O Hf Hf O O O Hf O Hf O O O O Hf O Hf O O O O O Dy O Dy Dy Dy O O O O", "tags": "0111011001111001111101001101100101010000011001100000110001111011000011011112221212222212111212112221222111221211112221221212112112111111222221211111111111", "positions_angstrom": [[8.967, 6.445, 8.351], [4.654, 9.639, 16.265], [0.734, 2.994, 11.589], [5.04, 6.912, 9.768], [9.405, 0.626, 8.237], [7.599, 7.144, 14.502], [9.353, 4.996, 10.507], [9.169, 3.607, 6.482], [5.308, 5.463, 5.523], [5.658, 4.295, 16.507], [0.59, 9.496, 12.5], [8.754, 0.421, 15.074], [3.032, 6.539, 12.332], [7.286, 8.563, 8.114], [1.901, 3.538, 7.764], [10.504, 0.484, 12.336], [7.307, 0.589, 9.746], [2.019, 4.292, 9.152], [8.863, 0.101, 9.652], [2.776, 9.49, 9.853], [4.008, 9.13, 7.604], [3.584, 4.758, 9.378], [6.119, 5.39, 7.956], [0.86, 5.498, 9.024], [5.901, 2.438, 11.086], [2.542, 4.589, 14.177], [3.455, 10.267, 8.599], [0.175, 7.053, 11.517], [3.593, 5.352, 13.207], [6.698, 5.622, 6.404], [3.082, 10.198, 5.442], [9.663, 2.858, 11.927], [2.336, 0.606, 7.775], [5.922, 9.301, 12.484], [7.866, 4.524, 6.057], [9.702, 0.564, 10.932], [9.377, 0.523, 6.61], [7.292, 7.122, 6.048], [1.704, 3.716, 6.161], [3.676, 7.601, 5.308], [1.979, 0.696, 6.18], [4.673, 5.968, 14.34], [7.498, 9.437, 12.652], [3.804, 6.419, 7.488], [4.608, 0.813, 9.122], [2.012, 3.4, 15.104], [6.754, 3.942, 13.416], [8.884, 2.026, 6.158], [8.414, 7.812, 9.025], [9.402, 3.874, 8.067], [4.685, 5.792, 8.679], [0.396, 0.261, 6.032], [1.521, 3.128, 10.177], [0.5, 3.054, 14.905], [2.661, 4.949, 5.598], [9.754, 5.168, 8.972], [0.123, 4.007, 5.8], [0.976, 4.536, 12.13], [5.866, 3.823, 11.987], [5.705, 7.687, 12.124], [7.633, 7.311, 10.4], [7.172, 8.71, 6.481], [10.218, 5.533, 11.792], [5.398, 10.277, 11.296], [8.358, 9.813, 6.112], [4.127, 9.036, 5.987], [3.829, 6.07, 5.905], [2.122, 2.226, 5.604], [6.188, 6.762, 10.895], [5.794, 0.949, 10.279], [5.762, 9.239, 5.815], [9.322, 9.0, 9.588], [0.511, 9.364, 18.483], [7.335, 2.92, 16.883], [8.247, 4.72, 16.115], [3.927, 9.139, 20.726], [0.426, 5.258, 22.206], [2.174, 1.303, 21.83], [5.466, -0.042, 17.982], [7.422, 3.895, 20.736], [5.809, 5.713, 18.183], [2.175, 6.555, 21.834], [9.165, 5.306, 20.255], [7.427, 7.703, 22.261], [9.163, 0.055, 20.243], [0.425, 7.701, 22.257], [3.867, 9.433, 18.674], [0.425, 3.892, 20.732], [3.964, 4.132, 18.61], [6.102, 6.928, 16.413], [7.3, 9.504, 18.135], [5.678, 8.025, 20.446], [6.345, 5.165, 11.178], [2.174, 5.304, 20.251], [9.571, 7.328, 17.161], [2.249, 5.444, 18.098], [7.422, 2.45, 22.259], [7.424, 9.141, 20.726], [9.171, 2.779, 20.443], [9.033, 5.598, 18.048], [9.174, 8.025, 20.442], [0.424, 9.14, 20.728], [7.419, 0.008, 22.201], [9.753, 10.462, 16.311], [7.885, 8.166, 16.282], [1.909, 10.357, 16.365], [9.17, 1.304, 21.829], [5.673, 2.778, 20.445], [2.086, 0.346, 18.259], [5.676, 5.307, 20.253], [3.771, 1.451, 18.218], [8.255, 1.967, 15.355], [0.71, 8.582, 16.264], [7.404, 4.207, 18.557], [3.926, 0.005, 22.199], [2.176, 2.776, 20.44], [0.425, 2.448, 22.252], [9.446, 0.437, 18.239], [5.672, 0.056, 20.241], [3.925, 7.7, 22.257], [1.808, 6.941, 16.813], [2.175, 8.025, 20.442], [7.981, 1.705, 18.219], [5.676, 6.554, 21.839], [7.46, 6.762, 18.483], [6.6, 5.532, 14.867], [5.673, 1.301, 21.829], [2.437, 8.63, 14.785], [4.013, 6.576, 18.008], [0.417, 0.008, 22.199], [3.432, 10.348, 14.904], [0.524, 1.558, 18.413], [4.133, 2.919, 16.977], [9.818, 8.37, 14.929], [0.359, 4.778, 18.495], [2.378, 4.021, 16.617], [7.422, 5.258, 22.217], [9.174, 6.556, 21.838], [3.922, 2.448, 22.259], [3.925, 3.892, 20.733], [2.172, 0.053, 20.246], [5.749, 1.669, 16.753], [3.925, 5.258, 22.208], [7.54, 9.891, 15.31], [3.134, 2.124, 15.222], [9.157, 3.474, 13.874], [4.33, 4.119, 12.421], [9.096, 8.009, 12.948], [3.924, 7.45, 15.97], [2.051, 8.241, 11.424], [9.24, 5.603, 13.08], [1.254, 1.584, 12.299], [9.534, 0.68, 13.666], [4.78, 9.678, 13.61]]}, "notes_on_the_results": {"known_limit": "Where our DFT code holds a lanthanide's 4f shell in the core, it uses pslibrary's PAW files with an added f projector. That projector was set by agreement with VASP, so a repeat in VASP isn't wholly independent. "}, "run_times": ["melt and quench of 2 cells with the learned potential PET-MAD, 64 runs (154 atoms): 2,453 to 8,651 s each on 4 vCPUs (AMD EPYC, Intel Xeon).", "r²SCAN relaxation in our DFT code, 128 runs (154 atoms): 119 to 1,497 s each on 16 vCPUs (AMD EPYC, Intel Xeon).", "HSE06 single point in our DFT code, 4 runs (154 atoms): 420 to 805 s each on 16 vCPUs (AMD EPYC, Intel Xeon)."]}